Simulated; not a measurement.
{"formula": "RbNiCl3", "space_group": "P6_3/mmc", "property": "a calculation that gave no result", "of": {"calculation": "magnetocrystalline anisotropy", "settings": {"functional": "r2SCAN", "self-consistent": false}}, "method": {"name": "magnetocrystalline anisotropy, for the crystal as relaxed in r²SCAN+U (U = 2.4 eV on Ni)", "program": "dft"}, "notes": ["The remaining notes are on the crystal's structure and ground state.", "In our tests on five chlorides and bromides, the gap in r²SCAN with a U was up to 1.5 eV too narrow.", "r²SCAN+U can choose the wrong magnetic order, or give one to a crystal that really has none."], "structure": {"cell": {"a": 6.997, "c": 5.928}, "sites": [["Rb", "2c", "1/3", "2/3", 0.25], ["Ni", "2a", 0, 0, 0], ["Cl", "6h", 0.8425, 0.685, 0.25]], "relaxed_in": "r²SCAN+U (U = 2.4 eV on Ni)", "starting_structure": "a measured one from the Crystallography Open Database"}, "ground_state": {"method": "r²SCAN+U", "program": "dft", "energy_above_hull_meV_per_atom": 0, "magnetic_order": "antiferromagnetic"}, "notes_on_the_results": {"notes": ["The anisotropy is not settled, since the spins' response to spin–orbit coupling comes out unstable. An unstable response may be the method's fault, or the calculated collinear order may be no minimum."]}, "run_times": {"this_calculation": ["r²SCAN single point with force-theorem magnetic anisotropy, stopped by an error, 3 runs (20 atoms, 24 k-points, spin-polarised): 35 to 70 s each on 16 vCPUs (AMD EPYC), summing to 2.5 min."]}}